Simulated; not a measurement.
{"formula": "GaO", "space_group": "Immm", "property": "lattice thermal conductivity", "of": {"temperature_K": 300}, "method": {"name": "the phonons' Boltzmann equation with three-phonon, four-phonon and isotope scattering, and wave-like tunnelling between branches, on forces from r²SCAN", "program": "The DFT code, phono3py 4.13 and FourPhonon 1.3, with our own scripts for the force constants", "known_error": "In our test of r²SCAN near 300 K on 7 crystals with such strongly damped phonons, it was typically a factor of 1.4 from the measured value, and mostly too low."}, "notes": ["The conductivity is a mean over directions, for the perfect lattice as it is at 0 K, whether or not that survives to this temperature.", "The force constants were fitted to the forces in 128 randomly displaced supercells, with Born charges found by perturbation theory with r²SCAN.", "The strongest bonds set the cubic forces' share, which says little of a loosely held atom.", "The carriers' medians are weighted by the heat that each mode carries, and that of the free path needn't be the product of the other two. These medians follow whichever modes still carry the heat, so more scattering can raise them.", "Branches are counted from the lowest at each wavevector.", "The phonons' mesh has 3,570 wavevectors, and a listed mode's share of the heat is that of all its equivalent wavevectors together. The modes nearest Γ also stand for the longer waves that the mesh misses, so their shares, and those of the lowest frequencies, depend on the mesh.", "Tunnelling between branches is in the conductivity, and is left out of the shares of the heat and of the medians.", "Wavevectors q are in the reciprocal axes of the conventional cell.", "The remaining notes are on the crystal's structure and ground state.", "The crystal lies 73 meV per atom above another structure of this formula, one from our own calculations in space group Pbca.", "The gap in r²SCAN is typically 20 to 30% too narrow, by our tests."], "caution": "Some of these results are doubtful; see the notes after them.", "structure": {"cell": {"a": 3.29, "b": 3.954, "c": 8.229}, "sites": [["Ga", "4i", 0, 0, 0.1472], ["O", "4j", 0.5, 0, 0.2734]], "relaxed_in": "r²SCAN", "starting_structure": "a calculated one from the Alexandria database"}, "values": {"conductivity_W_per_m_K": 15, "conductivity_by_axis_W_per_m_K": {"a": 14, "b": 15, "c": 15}, "isotopically_pure_conductivity_W_per_m_K": 15, "conductivity_in_100_nm_grains_W_per_m_K": 7.6, "conductivity_by_axis_within_one_100_nm_grain_W_per_m_K": {"a": 8.2, "b": 8.2, "c": 6.3}, "frequency_below_which_heat_is_carried_in_100_nm_grains_cm-1": {"50%": 95, "90%": 390}, "percent_of_heat_by_the_lowest_three_branches_in_100_nm_grains": 73, "lattice_thermal_diffusivity_mm2_per_s": 6.0, "isochoric_heat_capacity_MJ_per_m3_K": 2.47, "heat_carriers": {"median_free_path_nm": 100, "median_speed_km_per_s": 3.2, "median_lifetime_ps": 26, "percent_of_heat_capacity_that_carries_half_the_heat": 0.64}, "frequency_below_which_heat_is_carried_cm-1": {"50%": 57, "90%": 217}, "percent_of_heat_by_frequency_cm-1": {"0 to 50": 43, "50 to 100": 32, "100 to 150": 11, "150 to 200": 3, "200 to 250": 2, "250 to 300": 1, "300 to 350": 1, "350 to 400": 1, "over 400": 5}, "percent_of_heat_by_branch": {"1": 34, "2": 34, "3": 19, "4": 3, "5": 2, "6": 1, "7 to 12": 8}, "modes_that_carry_the_most_heat": [{"branch": 1, "at": "q = (0, 0, 1/7)", "equivalent_wavevectors": 2, "frequency_cm-1": 15, "speed_km_per_s": 2.6, "lifetime_ps": 1000, "percent_of_heat": 4.0}, {"branch": 3, "at": "q = (0, 0, 1/7)", "equivalent_wavevectors": 2, "frequency_cm-1": 37, "speed_km_per_s": 6.4, "lifetime_ps": 160, "percent_of_heat": 3.8}, {"branch": 1, "at": "q = (1/17, 0, 0)", "equivalent_wavevectors": 2, "frequency_cm-1": 16, "speed_km_per_s": 2.6, "lifetime_ps": 880, "percent_of_heat": 3.6}, {"branch": 2, "at": "q = (1/17, 1/15, 0)", "equivalent_wavevectors": 4, "frequency_cm-1": 24, "speed_km_per_s": 3.0, "lifetime_ps": 340, "percent_of_heat": 2.9}, {"branch": 2, "at": "q = (0, 0, 1/7)", "equivalent_wavevectors": 2, "frequency_cm-1": 18, "speed_km_per_s": 3.1, "lifetime_ps": 490, "percent_of_heat": 2.6}, {"branch": 1, "at": "q = (0, 1/15, 0)", "equivalent_wavevectors": 2, "frequency_cm-1": 18, "speed_km_per_s": 3.2, "lifetime_ps": 480, "percent_of_heat": 2.6}, {"branch": 2, "at": "q = (0, 1/15, 1/7)", "equivalent_wavevectors": 4, "frequency_cm-1": 31, "speed_km_per_s": 4.4, "lifetime_ps": 140, "percent_of_heat": 2.6}, {"branch": 3, "at": "q = (1/17, 0, 1/7)", "equivalent_wavevectors": 4, "frequency_cm-1": 45, "speed_km_per_s": 5.6, "lifetime_ps": 63, "percent_of_heat": 1.9}], "heat_capacity_weighted_anharmonic_linewidth_percent_of_frequency": 4.1, "cubic_forces_at_classical_thermal_displacements_percent_of_harmonic": 15, "four_phonon_percent_of_heat_carrying_phonons_scattering": 11, "tunnelling_percent_of_conductivity": 2}, "ground_state": {"method": "r²SCAN", "program": "dft", "energy_above_hull_meV_per_atom": 73, "magnetic_order": "none"}, "notes_on_the_results": {"notes": ["The conductivity would be 13% higher without four-phonon scattering, and 2% lower in the relaxation-time approximation.", "Our own correction for the longest sound waves, which phono3py's mesh samples poorly, gives 13% of the conductivity.", "The grains' walls are taken to scatter every phonon. The conductivity in grains includes 0.35 W/(m K) of tunnelling, which was calculated again with the walls' scattering added to the modes' widths. The values by axis within one grain include tunnelling.", "By the fitted force constants, the lowest optical mode at Γ is 155 cm⁻¹, moving the atoms mostly along b, with 100% of its kinetic energy on Ga; and the lowest mode of the waves that double the cell, at the zone-boundary point q = (0, 0, 1), is 76 cm⁻¹, moving the atoms mostly along a, with 82% of its kinetic energy on Ga and 18% on O. A mode can be low because its atoms are heavy, so these shares needn't show which atom is held most loosely.", "At 300 K its phonons are strongly damped. Heat then also shifts their frequencies, which is left out, and can change the value by a third or more.", "A separate calculation of its harmonic spectrum, by frozen waves, found no imaginary mode at its own wavevectors."]}, "run_times": {"this_property": ["Drawing of randomly displaced supercells: 2 s on 4 vCPUs (AMD EPYC).", "r²SCAN single point, 132 runs: from 6 s (16 atoms, 12 k-points) to 25 s (32 atoms, 20 k-points) on 4 vCPUs (AMD EPYC), summing to 24 min.", "r²SCAN DFPT permittivity and Born charges with their ground state (4 atoms, 256 k-points, further k-points of its own for the field's response): 25 s on 4 vCPUs (AMD EPYC).", "phono3py and FourPhonon, phonon Boltzmann transport with three-phonon scattering and randomly sampled four-phonon processes, after a fit of force constants to given forces (4 atoms, 3,570 three-phonon q-points): 5.2 min on 16 vCPUs (AMD EPYC).", "Together these used 3.0 vCPU-hours."]}}